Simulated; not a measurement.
{"formula": "LiTl3U3S8", "space_group": "R-3m", "property": "band gap", "method": {"name": "HSE06, without phonons or spin–orbit coupling", "program": "dft", "known_error": "We have no test on such magnets, and in our tests on four magnetic dioxides of actinides HSE06 missed the measured gap by 0.3 eV on average."}, "notes": ["Whether the gap is direct is judged in the zone of the magnetic cell, which is twice as large as the crystal's primitive cell and folds its bands.", "Spin–orbit coupling, which is left out, splits a partly filled f shell, and may change this gap markedly.", "The remaining notes are on the crystal's structure and ground state.", "A partly filled 5f shell has several states in r²SCAN, and a calculation can end in one that is up to 0.1 eV per atom above the lowest, with another gap and another ranking of the magnetic orders.", "The ground state's moments on uranium are the spins alone, without the orbital moments that spin–orbit coupling brings. The real moments on uranium, and their order, may be quite different, or they may vanish.", "r²SCAN puts the filled 5f levels of uranium too high and the empty ones too low, so the real gap may be much wider than r²SCAN's.", "r²SCAN+rVV10 can choose the wrong magnetic order, or give one to a crystal that really has none."], "caution": "The crystal's structure or ground state is in some doubt; see the notes after the results.", "values": {"band_gap_eV": 2.17, "gap_type": "indirect", "least_direct_gap_eV": 2.29, "band_gap_with_spin_orbit_eV": null}, "structure": {"cell": {"a": 7.973, "c": 22.085}, "sites": [["Li", "3a", 0, 0, 0], ["Tl", "9d", 0.5, 0, 0.5], ["U", "9e", 0.5, 0, 0], ["S", "6c", 0, 0, 0.2657], ["S", "18h", 0.1616, 0.8384, 0.6019]], "relaxed_in": "r²SCAN+rVV10", "starting_structure": "a calculated one from the Alexandria database"}, "ground_state": {"method": "r²SCAN+rVV10", "program": "dft", "energy_above_hull_meV_per_atom": 50, "band_gap_eV": 0.48, "band_gap_with_spin_orbit_eV": 0.34, "magnetic_order": "antiferromagnetic"}, "notes_on_the_results": {"notes": ["HSE06 with spin–orbit coupling isn't set up here for magnets. The change that the coupling makes in r²SCAN+rVV10 would leave a gap of 2.03 eV, but what it does to this partly filled shell there needn't hold in HSE06.", "The remaining notes are on the crystal's structure and ground state.", "The ground state's band edges weren't searched for again with spin–orbit coupling, so its gap with that may be too wide."]}, "run_times": {"this_property": ["HSE06 single point with band energies, 2 runs (30 atoms, 16 k-points, bands at 4 k-points, spin-polarised): 12 to 13 min each on 32 vCPUs (Intel Xeon).", "PBEsol+U single point, 2 runs (30 atoms, 4 k-points, spin-polarised): 22 to 87 s each on 4 vCPUs (Intel Xeon).", "PBEsol+U search for the lowest filling of the orbitals (30 atoms, 4 k-points, spin-polarised, light settings): 11 min on 4 vCPUs (Intel Xeon).", "Together these used 15 vCPU-hours."]}}